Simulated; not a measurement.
{"formula": "Ni2SiO4", "space_group": "Fd-3m", "property": "phonon spectrum", "method": {"name": "harmonic phonons by finite displacements in r²SCAN+U", "program": "The DFT code for the forces and phonopy 4.13 for the interpolation, with our own scripts for the force constants and sums", "known_error": "In our tests of r²SCAN on magnetic insulators, mostly with a U, the highest optical frequency at Γ, without any longitudinal shift, was typically 1% from the measured one and at worst 35% (17 crystals), and the entropy, which lacks the spins' part, up to 22% too low (4)."}, "notes": ["The force constants are from frozen waves at 4 distinct wavevectors, on a superlattice that is at least 11 Å across.", "Its magnetic state has less symmetry than its space group, as has any distortion that comes with it, which can split modes, and where it makes two kinds of one named point, the softer is listed.", "The LO–TO splitting is from Born charges and ε∞ found by perturbation theory with PBEsol+U, on the crystal as relaxed in PBEsol+U, so the longitudinal modes and the highest frequency are less sure than the rest.", "The optical frequencies at Γ are without the shift of the longitudinal modes.", "The sums over the modes are given whether or not the crystal survives to each temperature, and leave out anharmonicity, thermal expansion and the spins' part.", "An instability between the calculated wavevectors could be missed, as could a weak one to a uniform strain.", "The Debye temperature is that of a Debye spectrum with the same mean frequency, and can lie far from the usual one, which rests on the sound waves.", "The dispersion's lines are in the reciprocal axes of the conventional cell, and run from Γ up to the wave that doubles the primitive cell. A point with * is interpolated, which is least sure for the lowest branches, and can make a real mode imaginary. At ζ = 0 the longitudinal modes have their shift for that direction. The moments make some equivalent directions unlike. Each line is only one of those, and its indices don't say which.", "The remaining notes are on the crystal's structure and ground state.", "The measured crystal that matches it was made under high pressure, and may be only metastable at normal pressure.", "In our tests on oxides of divalent Mn or Ni, the gap in r²SCAN with a U was mostly too narrow, by up to 1.8 eV.", "r²SCAN+U can choose the wrong magnetic order, or give one to a crystal that really has none."], "structure": {"origin_choice": 2, "cell": {"a": 8.057}, "sites": [["Ni", "16c", 0, 0, 0], ["Si", "8b", 0.375, 0.375, 0.375], ["O", "32e", 0.2563, 0.2563, 0.2563]], "relaxed_in": "r²SCAN+U (U = 2.4 eV on Ni)", "starting_structure": "a measured one from the Crystallography Open Database"}, "values": {"has_imaginary_modes": false, "highest_frequency_cm-1": 945, "optical_frequencies_at_gamma_cm-1": [168, 169, 169, 232, 232, 234, 236, 238, 304, 304, 304, 331, 336, 336, 336, 353, 353, 354, 371, 371, 418, 418, 419, 507, 507, 507, 519, 519, 584, 584, 584, 802, 802, 802, 803, 817, 817, 817, 838], "highest_longitudinal_frequency_at_gamma_cm-1": 934, "frequencies_at_zone_boundary_cm-1": {"L": [141, 142, 150, 151, 163, 205, 205, 222, 223, 238, 244, 259, 300, 301, 348, 349, 353, 363, 378, 386, 390, 390, 399, 399, 436, 437, 478, 479, 511, 511, 563, 568, 578, 579, 798, 807, 808, 811, 812, 812, 838, 945], "X": [155, 156, 165, 165, 208, 209, 210, 211, 227, 228, 280, 280, 282, 282, 326, 326, 350, 350, 364, 364, 400, 400, 426, 426, 476, 477, 487, 487, 488, 488, 543, 543, 577, 577, 797, 798, 807, 808, 823, 824, 894, 894]}, "dispersion_cm-1": {"(ζ, 0, 0)": {"ζ = 0": [0, 0, 0, 168, 169, 169, 232, 232, 234, 236, 238, 304, 304, 304, 331, 336, 336, 336, 353, 354, 371, 371, 411, 418, 418, 419, 507, 507, 519, 519, 532, 584, 584, 584, 802, 802, 803, 817, 817, 817, 838, 934], "ζ = 1/2*": [90, 91, 162, 173, 173, 185, 208, 222, 224, 230, 246, 294, 294, 298, 341, 354, 354, 355, 358, 359, 376, 376, 420, 420, 421, 442, 491, 491, 506, 516, 535, 568, 584, 584, 795, 806, 806, 815, 815, 830, 843, 928], "ζ = 1": [155, 156, 165, 165, 208, 209, 210, 211, 227, 228, 280, 280, 282, 282, 326, 326, 350, 350, 364, 364, 400, 400, 426, 426, 476, 477, 487, 487, 488, 488, 543, 543, 577, 577, 797, 798, 807, 808, 823, 824, 894, 894]}, "(ζ, ζ, 0)": {"ζ = 0": [0, 0, 0, 168, 169, 169, 232, 232, 234, 236, 238, 304, 304, 304, 331, 336, 336, 336, 353, 354, 371, 371, 411, 418, 418, 419, 507, 507, 519, 519, 532, 584, 584, 584, 802, 802, 803, 817, 817, 817, 838, 934], "ζ = 1/2*": [128, 130, 170, 171, 191, 200, 202, 208, 210, 230, 249, 265, 309, 311, 325, 344, 359, 366, 366, 386, 388, 392, 393, 403, 434, 459, 477, 490, 502, 511, 551, 571, 574, 581, 791, 801, 802, 818, 820, 828, 846, 930], "ζ = 1": [156, 156, 165, 165, 208, 208, 209, 211, 227, 229, 281, 281, 282, 283, 326, 326, 350, 350, 362, 362, 400, 400, 425, 425, 477, 478, 486, 487, 488, 488, 543, 543, 577, 577, 798, 798, 807, 808, 823, 823, 893, 893]}, "(ζ, ζ, ζ)": {"ζ = 0": [0, 0, 0, 168, 169, 169, 232, 232, 234, 236, 238, 304, 304, 304, 331, 336, 336, 336, 353, 354, 371, 371, 411, 418, 418, 419, 507, 507, 519, 519, 532, 584, 584, 584, 802, 802, 803, 817, 817, 817, 838, 934], "ζ = 1/4*": [79, 80, 143, 165, 175, 175, 216, 217, 222, 223, 249, 278, 312, 313, 341, 342, 347, 350, 364, 364, 384, 384, 390, 409, 430, 431, 494, 495, 514, 514, 541, 582, 582, 584, 794, 805, 806, 814, 814, 822, 835, 940], "ζ = 1/2": [141, 142, 150, 151, 163, 205, 205, 222, 223, 238, 244, 259, 300, 301, 348, 349, 353, 363, 378, 386, 390, 390, 399, 399, 436, 437, 478, 479, 511, 511, 563, 568, 578, 579, 798, 807, 808, 811, 812, 812, 838, 945]}}, "density_of_states": {"bin_width_cm-1": 50, "percent_of_modes": [0, 1, 3, 10, 11, 5, 9, 15, 6, 8, 5, 8, 0, 0, 0, 3, 13, 1, 2]}, "mean_frequency_cm-1": 440, "mean_frequency_by_element_cm-1": {"Ni": 237, "Si": 563, "O": 511}, "debye_temperature_of_the_mean_frequency_K": 844, "widest_gap_cm-1": 204, "branch_groups": [{"branches": 30, "range_cm-1": [0, 519], "kinetic_energy_percent": {"O": 51, "Ni": 39}}, {"branches": 4, "range_cm-1": [532, 587], "kinetic_energy_percent": {"O": 85, "Si": 12}}, {"branches": 8, "range_cm-1": [791, 945], "kinetic_energy_percent": {"O": 68, "Si": 32}}], "zero_point_energy_meV_per_atom": 81.8, "vibrational_free_energy_meV_per_atom": {"50 K": 82, "100 K": 81, "200 K": 76, "298 K": 64, "600 K": -5, "1000 K": -149}, "vibrational_entropy_J_per_K_mol_atoms": {"50 K": 0.3, "100 K": 2.3, "200 K": 8.4, "298 K": 14.4, "600 K": 28.5, "1000 K": 40.4}, "isochoric_heat_capacity_J_per_K_mol_atoms": {"50 K": 1.1, "100 K": 5.2, "200 K": 12.8, "298 K": 17.2, "600 K": 22.4, "1000 K": 23.9}, "isochoric_specific_heat_at_298_K_J_per_g_K": 0.576, "mean_on_site_force_constant_N_per_m": {"Ni": 223, "Si": 632, "O": 283}, "rms_displacement_along_one_axis_at_298_K_Å": {"Ni": 0.06, "Si": 0.053, "O": 0.064}, "rms_displacement_along_one_axis_at_0_K_Å": {"Ni": 0.037, "Si": 0.038, "O": 0.05}}, "measured": ["The measured heat capacity is 17.25 J/(K·mol of atoms), at 298 K (assessed by Robie and Hemingway, U.S. Geological Survey Bulletin 2131, 1995).", "A measured heat capacity is at constant pressure, and so tends to lie above one at constant volume. It also includes any share of the spins and of the conduction electrons.", "Measured: Debye temperature 708 K (single crystal, from elastic constants, mean sound speed from measured single-crystal elastic constants).", "Measured: heat capacity 120.8 J/(mol K), or 17.25 J/(K·mol of atoms) (298.15 K, evaluated compilation).", "Measured: heat capacity 120.8 J/(mol K) (298.15 K, evaluated compilation).", "Measured: highest zone-centre phonon 849 cm⁻¹ (spinel, Raman).", "Measured on Ni2SiO4 (olivine, Pnma): standard entropy 128.1 J/(mol K) (298 K).", "Measured on Ni2SiO4 (olivine, Pnma): standard entropy 128 J/(mol K) (298 K, adiabatic calorimetry)."], "ground_state": {"method": "r²SCAN+U", "program": "dft", "energy_above_hull_meV_per_atom": 0, "magnetic_order": "antiferromagnetic"}, "notes_on_the_results": {"notes": ["The zone's boundary is listed only where a wave doubles the cell. The softest mode there has 77% of its kinetic energy on Ni and 20% on O, and moves the atoms mostly across the wavevector. Ni moves furthest.", "The forces are those of its calculated antiferromagnetic order at 0 K."]}, "run_times": {"this_property": ["r²SCAN+U single point (28 atoms, 32 k-points, spin-polarised): 57 s on 4 vCPUs (AMD EPYC).", "r²SCAN+U single point, 59 runs (spin-polarised): from 30 s (28 atoms, 32 k-points) to 3.4 min (56 atoms, 16 k-points) on 16 vCPUs, summing to 90 min.", "PBEsol+U single point, 2 runs (28 atoms, spin-polarised): 25 s (36 k-points) and 85 s (150 k-points) on 4 vCPUs (AMD EPYC).", "PBEsol+U relaxation (28 atoms, 36 k-points, spin-polarised, 4 steps): 42 s on 16 vCPUs (Intel Xeon).", "PBEsol+U single point with band energies, 2 runs (28 atoms, 150 k-points, spin-polarised): 24 s (bands at 6 k-points) and 46 s (bands at 44 k-points) on 16 vCPUs (AMD EPYC).", "PBEsol+U DFPT permittivity and Born charges with their ground state (28 atoms, 36 k-points, 144-point k-mesh for the field's response in a reduced basis, spin-polarised): 3.7 min on 16 vCPUs (Intel Xeon).", "phonopy, phonon spectrum and thermal properties from given force constants (14 atoms): 5 s on 4 vCPUs (AMD EPYC).", "phonopy, phonon density of states from given force constants (14 atoms): 2 s on 4 vCPUs (AMD EPYC).", "phonopy, phonon dispersion from given force constants (14 atoms): 2 s on 4 vCPUs (AMD EPYC).", "Together these used 26 vCPU-hours."]}}